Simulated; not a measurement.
{"formula": "Rb5PtAs2", "space_group": "P6_3/mmc", "property": "electric field gradients and quadrupole couplings", "method": {"name": "r²SCAN+rVV10", "program": "dft", "known_error": "In our tests on 74 crystals, none a known magnet or with a U, 83 quadrupole couplings lay typically 10% from the measured ones, but small ones can be far off, and in four salts with nearly degenerate d orbitals Fe's Mössbauer splittings were mostly 1.6 to 3 times too large."}, "notes": ["The gradients are for atoms at rest. Vzz is the tensor's principal value of largest size. A coupling is the size of eQVzz/h, for the isotope's tabulated quadrupole moment Q (Stone, IAEA, INDC(NDS)-0833, 2021). A site's number counts its element's sites in the structure's order.", "Spin–orbit coupling is left out, which can move the gradients at and beside Pt. In our tests it moved some heavy elements' by next to nothing, and Bi's in Bi₂Se₃ by over half.", "The gradients are those of the magnetic state, whose order, uneven filling of the orbitals or slight distortion can give a site a gradient or an asymmetry that the structure's symmetry forbids. Where it makes a site's atoms differ, the largest is given. An NQR line leaves out the hyperfine field of that order, which would split it.", "The remaining notes are on the crystal's structure and ground state.", "The ground state's two gaps alone don't show whether spin–orbit coupling has inverted the bands.", "r²SCAN+rVV10 can give a metal moments that are too large, or that the real one lacks, and can choose the wrong order."], "caution": "The crystal's structure or ground state is in some doubt; see the notes after the results.", "values": {"sites": {"Rb1": {"Vzz_1e21_V_per_m2": 6.17, "asymmetry": 0.0, "isotope": "87Rb", "quadrupole_coupling_size_MHz": 19.9, "highest_NQR_line_MHz": 9.95}, "Rb2": {"Vzz_1e21_V_per_m2": 7.79, "asymmetry": 0.0, "isotope": "87Rb", "quadrupole_coupling_size_MHz": 25.2, "highest_NQR_line_MHz": 12.6}, "Rb3": {"Vzz_1e21_V_per_m2": -1.33, "asymmetry": 0.0, "isotope": "87Rb", "quadrupole_coupling_size_MHz": 4.3, "highest_NQR_line_MHz": 2.15}, "Pt": {"Vzz_1e21_V_per_m2": null}, "As": {"Vzz_1e21_V_per_m2": -6.37, "asymmetry": 0.0, "Vzz_axis": "along c (towards a neighbouring Pt)", "isotope": "75As", "quadrupole_coupling_size_MHz": 47.9, "highest_NQR_line_MHz": 24.0}}}, "structure": {"cell": {"a": 5.867, "c": 19.613}, "sites": [["Rb", "2c", "1/3", "2/3", 0.25], ["Rb", "4e", 0, 0, 0.1576], ["Rb", "4f", "1/3", "2/3", 0.0495], ["Pt", "2d", "1/3", "2/3", 0.75], ["As", "4f", "1/3", "2/3", 0.627]], "relaxed_in": "r²SCAN+rVV10", "starting_structure": "a guess, made by putting other elements into another crystal's structure, and relaxing or resizing it with learned potentials"}, "ground_state": {"method": "r²SCAN+rVV10", "program": "dft", "energy_above_hull_meV_per_atom": 0, "magnetic_order": "antiferromagnetic", "kind_of_order_is_decided_in_this_method": false}, "notes_on_the_results": {"notes": ["In 10²¹ V/m², Vzz comes out as −41.9 (asymmetry 0.00) at Pt. That isn't given as a value, since it's what is left of large parts that cancel, on which our codes have disagreed.", "By Löwdin's projections, As's p orbital along the axis of Vzz holds 1.47 electrons, and the two across it 1.49 each on average. These counts move charge from anions to cations, so they compare only between sites with like neighbours, and to about 0.03 electron. In our tests an imbalance of under 0.2 electron followed the gradient poorly.", "At Rb1, Rb2 and Rb3, a coarser mesh of k-points may change the gradient by up to a quarter, or by 0.04 × 10²¹ V/m² where it is small.", "The remaining notes are on the crystal's structure and ground state.", "The magnetic order is undecided, since the lowest states are too close to rank with confidence."]}, "run_times": {"this_property": ["r²SCAN+rVV10 single point with electric field gradients, 2 runs (16 atoms, spin-polarised): 2.1 min (243 k-points) and 4.0 min (484 k-points) on 16 vCPUs (Intel Xeon).", "r²SCAN+rVV10 single point (16 atoms, 243 k-points, spin-polarised): 2.1 min on 16 vCPUs (Intel Xeon).", "Together these used 2.2 vCPU-hours."]}}